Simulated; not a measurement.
{"formula": "SrCuBi", "space_group": "P6_3/mmc", "property": "dilute substitutional solute", "of": {"solute": "La"}, "method": {"name": "r²SCAN+rVV10 supercell, relaxed in a fixed cell and corrected for its strain", "program": "dft", "known_error": "In pure non-magnetic metals, plain r²SCAN missed 22 measured heats of solution by 0.13 eV on average and up to 0.5, 32 changes of volume by 0.6 Å³ and up to 3.8, with transition metals' the worst, and 18 bindings with a vacancy by 0.07 eV and up to 0.2, and all three heats at saturation were 0.3 to 0.7 eV too high; no compound was checked."}, "notes": ["One atom of La took the place of one of Sr or Cu or Bi in a supercell of 48 atoms that repeats every 11.9 Å, and the atoms were relaxed in the fixed cell. Each of three unlike sites was calculated.", "The values leave out spin–orbit coupling."], "caution": "Some of these results are doubtful; see the notes after them.", "structure": {"cell": {"a": 4.61, "c": 8.85}, "sites": [["Sr", "2a", 0, 0, 0], ["Cu", "2c", "1/3", "2/3", 0.25], ["Bi", "2d", "1/3", "2/3", 0.75]], "relaxed_in": "r²SCAN+rVV10", "starting_structure": "a calculated one from the Materials Project"}, "values": {"replaces": "Sr", "heat_of_solution_from_its_element_eV": -1.53, "chemical_potential_of_the_replaced_atom_for_that_heat_from_its_element_eV": -1.85, "heat_of_solution_at_saturation_eV": 0.89, "change_of_volume_Å3_per_solute_atom": -5.2}, "ground_state": {"method": "r²SCAN+rVV10", "program": "dft", "energy_above_hull_meV_per_atom": 40, "magnetic_order": "none"}, "notes_on_the_results": {"notes": ["Its heat of solution on Sr is −1.53 eV, counted from double hcp La (space group P6_3/mmc), so dissolving it gives off heat. By these energies the host lies above a mixture of other phases, and so can't grow in equilibrium. The conditions that those would set stand in for its growth, with a chemical potential, counted from the element at 0 K, of −1.85 eV for Sr. The heat would be 1.52 eV on Cu and 4.12 eV on Bi. At saturation the heat on Sr is 0.89 eV, with chemical potentials, counted from the elements at 0 K, of −2.42 eV for La and −1.85 eV for Sr, in equilibrium with solid Sr₁₁Bi₁₀ from the Materials Project, solid Sr₂Bi₃ from the Materials Project and solid LaBi from the Materials Project. The higher the heat at saturation, the less dissolves. The host lies 40 meV per atom above its competing phases of other formulas, and is taken as level with them for the chemical potentials, which is a convention: setting them by the host and some of those phases could move a heat by many times that much.", "With the La on Sr, relaxing moves the nearest atoms: 6 Cu by 0.07 Å inwards; 6 Bi by 0.03 Å inwards. The La stays on the site, and as nearest neighbours has 6 Cu at 3.40 Å and 6 Bi at 3.43 Å. By the cell's stress and the host's bulk modulus, each atom of La would shrink the crystal by 5.2 Å³, or 19% of a mean atom's volume. This state has no moments, and no run started with one on the solute.", "On Cu the La would change the volume by +25.3 Å³, ends 1.25 Å off the site, has a moment of 0.19 μB, and has 4 Bi at 3.08 to 3.27 Å and 3 Sr at 3.20 Å. On Bi it would change the volume by +6.3 Å³, ends 1.19 Å off the site, has next to no moment, and has 4 Cu at 2.79 to 3.16 Å and 2 Sr at 3.20 Å.", "No site between the atoms was calculated. Each cell was relaxed again after the La had been pushed 0.3 Å off its place, so that no symmetry could hold it. That lowered the cell's energy by 0.99 eV for the lone La on Cu and 0.85 eV for the lone La on Bi, and the results above are for those forms. A lower form may still have been missed. Zero-point motion and the entropy of vibrations are left out.", "Only the neutral solute was calculated. The host's bands only touch or overlap slightly, so the real crystal may have a gap, and a charged solute may then cost less.", "The remaining notes are on the crystal's structure and ground state.", "The ground state's bands, in r²SCAN+rVV10, touch or overlap only slightly, and that functional can close a real gap.", "Spin–orbit coupling takes the ground state's density of states at the Fermi level from 0.01 to 0.10 per eV per atom."]}, "run_times": {"this_property": ["Choice of a supercell: 3 s on 16 vCPUs (AMD EPYC).", "r²SCAN+rVV10 single point (6 atoms, 1,000 k-points): 18 s on 4 vCPUs (AMD EPYC 9R45).", "r²SCAN+rVV10 single point, 2 runs (6 atoms, 1,000 k-points): 23 to 24 s each on 4 vCPUs (AMD EPYC).", "r²SCAN+rVV10 single point, 10 runs (48 atoms): from 51 s (16 k-points, spin-polarised) to 11 min (5×5×5 k-mesh, spin-polarised) on 16 vCPUs, summing to 31 min.", "r²SCAN+rVV10 relaxation in a fixed cell, 12 runs (48 atoms, 16 k-points): from 29 s (3 steps) to 2.6 min (spin-polarised, 4 steps) on 16 vCPUs (AMD EPYC), summing to 16 min.", "Together these used 13 vCPU-hours.", "Its runs, timed or not, include those on the perfect crystal, but not any shared ones behind its elements' energies and its competing phases."]}}